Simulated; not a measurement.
{"formula": "Cr4Mn5Al", "space_group": "P4/mmm", "property": "electric field gradients and quadrupole couplings", "method": {"name": "r²SCAN", "program": "dft", "known_error": "In our tests on 74 crystals, none a known magnet or with a U, 83 quadrupole couplings lay typically 10% from the measured ones, but small ones can be far off, and in four salts with nearly degenerate d orbitals Fe's Mössbauer splittings were mostly 1.6 to 3 times too large."}, "notes": ["The gradients are for atoms at rest. Vzz is the tensor's principal value of largest size. A coupling is the size of eQVzz/h, for the isotope's tabulated quadrupole moment Q (Stone, IAEA, INDC(NDS)-0833, 2021). A site's number counts its element's sites in the structure's order.", "The gradients are those of the magnetic state, whose order, uneven filling of the orbitals or slight distortion can give a site a gradient or an asymmetry that the structure's symmetry forbids. Where it makes a site's atoms differ, the largest is given. An NQR line leaves out the hyperfine field of that order, which would split it.", "The remaining notes are on the crystal's structure and ground state.", "r²SCAN puts the magnetic metals Cr, Fe and Co too low in energy beside many of their compounds, so one that has been made can seem unstable, most of all where that element is among its competing phases.", "r²SCAN can give a metal moments that are too large, or that the real one lacks, and can choose the wrong order.", "r²SCAN's large moments on Cr or Mn made several metals' volumes over 5% too large in our tests."], "values": {"sites": {"Cr1": {"Vzz_1e21_V_per_m2": -0.39, "asymmetry": 0.0, "isotope": "53Cr", "quadrupole_coupling_size_MHz": 1.43, "highest_NQR_line_MHz": 0.713}, "Cr2": {"Vzz_1e21_V_per_m2": -0.05, "asymmetry": 0.0, "isotope": "53Cr", "quadrupole_coupling_size_MHz": 0.199, "highest_NQR_line_MHz": 0.099}, "Mn1": {"Vzz_1e21_V_per_m2": 0.43, "asymmetry": 0.0, "isotope": "55Mn", "quadrupole_coupling_size_MHz": 3.47, "highest_NQR_line_MHz": 1.04}, "Mn2": {"Vzz_1e21_V_per_m2": -0.27, "asymmetry": 0.0, "isotope": "55Mn", "quadrupole_coupling_size_MHz": 2.12, "highest_NQR_line_MHz": 0.636}, "Mn3": {"Vzz_1e21_V_per_m2": -0.92, "asymmetry": 0.0, "isotope": "55Mn", "quadrupole_coupling_size_MHz": 7.36, "highest_NQR_line_MHz": 2.21}, "Al": {"Vzz_1e21_V_per_m2": -0.73, "asymmetry": 0.0, "Vzz_axis": "along c", "isotope": "27Al", "quadrupole_coupling_size_MHz": 2.58, "highest_NQR_line_MHz": 0.775}}}, "structure": {"cell": {"a": 3.06, "c": 15.161}, "sites": [["Cr", "2g", 0, 0, 0.1003], ["Cr", "2g", 0, 0, 0.3013], ["Mn", "1c", 0.5, 0.5, 0], ["Mn", "2h", 0.5, 0.5, 0.2015], ["Mn", "2h", 0.5, 0.5, 0.3965], ["Al", "1b", 0, 0, 0.5]], "relaxed_in": "r²SCAN", "starting_structure": "a calculated one from the Alexandria database"}, "ground_state": {"method": "r²SCAN", "program": "dft", "energy_above_hull_meV_per_atom": 34, "magnetic_order": "ferrimagnetic"}, "notes_on_the_results": {"notes": ["By Löwdin's projections, Al's p orbital along the axis of Vzz holds 1.05 electrons, and the two across it 0.88 each on average. These counts move charge from anions to cations, so they compare only between sites with like neighbours, and to about 0.03 electron. In our tests an imbalance of under 0.2 electron followed the gradient poorly.", "At Cr1, Cr2, Mn1, Mn2 and Mn3, a coarser mesh of k-points may change the gradient by up to a quarter, or by 0.04 × 10²¹ V/m² where it is small."]}, "run_times": {"this_property": ["r²SCAN single point with electric field gradients, 2 runs (10 atoms, spin-polarised): 40 s (1,350 k-points) and 84 s (2,888 k-points) on 16 vCPUs (AMD EPYC).", "r²SCAN single point (10 atoms, 676 k-points, spin-polarised): 29 s on 16 vCPUs (AMD EPYC).", "Together these used 41 vCPU-minutes."]}}